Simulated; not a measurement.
{"formula": "C19H13CoNO5", "space_group": "C2/c", "property": "effective masses", "method": {"name": "r²SCAN+rVV10 without spin–orbit coupling or phonons, as the bare bands' conductivity masses, averaged over each edge's carriers at 300 K", "program": "The DFT code and BoltzTraP2 26.3.1", "known_error": "We have no test on magnets or on bands as narrow as its holes', whose masses depend strongly on the functional, and whose real carriers often hop as small polarons."}, "notes": ["A carrier's mass is the harmonic mean over directions.", "The distance to the next band is the least at one k-point, among the states within 0.1 eV of the edge.", "The moments are held in their order, which a real crystal may have lost at 300 K. Another order, even of nearly the same energy, can halve or double a heavy mass.", "Values are capped at 50 mₑ. A heavier mass is only rough, and the interpolation's noise can make it far too light.", "Coordinates of k are in the reciprocal axes of the conventional cell.", "The remaining notes are on the crystal's structure and ground state.", "Without a U, the gap in r²SCAN+rVV10 of a compound with moments on an open d shell can be several times too narrow.", "r²SCAN+rVV10 can choose the wrong magnetic order, or give one to a crystal that really has none."], "caution": "Some of these results are doubtful; see the notes after them.", "structure": {"cell": {"a": 12.886, "b": 17.83, "c": 7.105, "beta": 116.73}, "sites": [["N", "4e", 0, 0.132, 0.25], ["H", "4e", 0, 0.5882, 0.25], ["H", "8f", 0.0744, 0.2316, 0.6623], ["H", "8f", 0.1735, 0.1334, 0.3293], ["H", "8f", 0.1771, 0.3822, 0.2934], ["H", "8f", 0.1777, 0.4826, 0.7997], ["H", "8f", 0.182, 0.2729, 0.326], ["H", "8f", 0.1628, 0.3581, 0.762], ["Co", "4a", 0, 0, 0], ["C", "4e", 0, 0.2877, 0.25], ["C", "4e", 0, 0.3701, 0.25], ["C", "4e", 0, 0.5274, 0.25], ["C", "8f", 0.0995, 0.169, 0.296], ["C", "8f", 0.0991, 0.4106, 0.2767], ["C", "8f", 0.1005, 0.246, 0.2929], ["C", "8f", 0.0992, 0.4883, 0.2777], ["C", "8f", 0.143, 0.103, 0.8778], ["C", "8f", 0.1518, 0.24, 0.8096], ["C", "8f", 0.2007, 0.1784, 0.9415], ["C", "8f", 0.2006, 0.3109, 0.867], ["O", "4e", 0, 0.0572, 0.25], ["O", "8f", 0.0997, 0.0874, 0.6846], ["O", "8f", 0.1409, 0.0626, 0.0218]], "relaxed_in": "r²SCAN+rVV10", "starting_structure": "a measured one from the Crystallography Open Database"}, "values": {"electron_mass_mₑ": 2.4, "electron_masses_by_direction_mₑ": {"along b": 1.3, "at 15° from the normal to the bc plane": 3.2, "at 15° from c": 6.8}, "electron_density_of_states_mass_mₑ": 3.5, "effective_density_of_conduction_states_at_300_K_per_cm3": 1.7e+20, "conduction_bottom_at": "near k = (0.31, 0.69, −0.35)", "distance_to_the_next_conduction_band_of_its_spin_eV": 0.19, "hole_mass_mₑ": 36, "hole_masses_by_direction_mₑ": {"along b": 19, "along a": 40, "normal to the ab plane": "over 50"}, "hole_density_of_states_mass_mₑ": 12, "effective_density_of_valence_states_at_300_K_per_cm3": 1.1e+21, "valence_top_at": "Γ", "distance_to_the_next_valence_band_of_its_spin_eV": 0.11}, "ground_state": {"method": "r²SCAN+rVV10", "program": "dft", "energy_above_hull_meV_per_atom": 227, "magnetic_order": "antiferromagnetic"}, "notes_on_the_results": {"notes": ["Holes, whose edge lies at Γ: 19.1 mₑ along b, 39.5 along a and 200 normal to the ab plane, with a harmonic mean of 36.4. Their density-of-states mass, with all bands and valleys, is 12.1 mₑ. At the edge's own wavevector, the next band of its spin lies 0.15 eV lower. Among the states within 0.1 eV of the edge, that vertical distance falls to about 0.11 eV.", "The gap of these bands, 1.22 eV, is well under HSE06's, 2.85, but HSE06 can overstate the gaps of such compounds, so either may be the nearer."]}, "run_times": {"this_property": ["r²SCAN+rVV10 single point with band energies, 6 runs (78 atoms, 60 k-points, spin-polarised): from 61 s (bands at 1 k-point) to 5.6 min (bands at 320 k-points) on 16 vCPUs (AMD EPYC), summing to 20 min.", "BoltzTraP2, band interpolation and Boltzmann transport (78 atoms, 8 bands, 552 irreducible k-points): 7 s on 4 vCPUs (AMD EPYC).", "Together these used 5.5 vCPU-hours."]}}